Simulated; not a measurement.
{"formula": "Y7CoSe5", "space_group": "Cmc2_1", "property": "relaxed structure and formation energy", "method": {"name": "r²SCAN", "program": "dft", "known_error": "On magnetic metals in our tests, it missed measured formation enthalpies by 0.08 eV per atom and volumes by 2% on average. Its competing phases and elements may have used any of our builds. Put on one zero, their energies agreed within 0.13 meV per atom in nine of ten, but about one magnetic run in fifty ended in another state."}, "notes": ["A learned potential took the relaxation's first steps, and DFT finished it. No distortion of lower symmetry was looked for, except any that an order of spins or orbitals brings, so the crystal may be unstable against one.", "The hull is built from a list of measured and predicted phases of these elements, in the same method. Most of those were relaxed by a learned potential and then loosely by DFT, which in a few left the potential's cell as it was.", "In our tests the cohesive energies of 22 transition metals missed by 0.4 eV per atom on average, and a compound carries its elements' errors in proportion.", "The states at the Fermi level are averaged over about 0.1 eV.", "A label such as Y1 counts that element's sites, in the structure's order.", "The formation energy is relative to hcp Y (ferromagnetic in r²SCAN, unlike the real metal; the moments lower that metal by about 40 meV per Y atom), ferromagnetic fcc Co (lower in r²SCAN than its usual form) and trigonal Se.", "Our list of phases has no other structure of this formula, so none was compared.", "r²SCAN can give a metal moments that are too large, or that the real one lacks, and can choose the wrong order."], "caution": "Some of these results are doubtful; see the notes after them.", "structure": {"cell": {"a": 3.943, "b": 13.415, "c": 24.387}, "sites": [["Y", "4a", 0, 0.0398, 0], ["Y", "4a", 0, 0.1299, 0.2826], ["Y", "4a", 0, 0.1468, 0.7096], ["Y", "4a", 0, 0.2907, 0.0653], ["Y", "4a", 0, 0.3116, 0.9294], ["Y", "4a", 0, 0.3942, 0.3743], ["Y", "4a", 0, 0.4219, 0.6369], ["Co", "4a", 0, 0.3055, 0.487], ["Se", "4a", 0, 0.0454, 0.3891], ["Se", "4a", 0, 0.0635, 0.6042], ["Se", "4a", 0, 0.2141, 0.1755], ["Se", "4a", 0, 0.2302, 0.8194], ["Se", "4a", 0, 0.4887, 0.2501]], "relaxed_in": "r²SCAN", "before_relaxation": {"source": "a calculated one from the Alexandria database", "space_group": "Cmc2_1", "cell": {"a": 3.938, "b": 13.468, "c": 24.396}, "sites": [["Y", "4a", 0, 0.0512, 0], ["Y", "4a", 0, 0.1321, 0.285], ["Y", "4a", 0, 0.1462, 0.7097], ["Y", "4a", 0, 0.2887, 0.0672], ["Y", "4a", 0, 0.3019, 0.9321], ["Y", "4a", 0, 0.3981, 0.3755], ["Y", "4a", 0, 0.4228, 0.6374], ["Co", "4a", 0, 0.3086, 0.4887], ["Se", "4a", 0, 0.0507, 0.3925], ["Se", "4a", 0, 0.0636, 0.6029], ["Se", "4a", 0, 0.2132, 0.1768], ["Se", "4a", 0, 0.2268, 0.8205], ["Se", "4a", 0, 0.4899, 0.2513]]}}, "values": {"formation_energy_eV_per_atom": -1.564, "energy_above_hull_meV_per_atom": 49, "cohesive_energy_eV_per_atom": 5.12, "band_gap_eV": 0.0, "states_at_fermi_level_per_eV_per_atom": 0.4, "unenhanced_sommerfeld_coefficient_mJ_per_K2_per_mol_of_atoms": 0.94, "density_g_per_cm3": 5.54, "volume_Å3_per_atom": 24.81, "magnetic_order": "antiferromagnetic", "kind_of_order_is_decided_in_this_method": false, "net_moment_μB_per_formula_unit": 0.0, "dimensions_of_bonding": 3, "is_polar": true, "nearest_neighbours_Å": {"Y–Se": 2.8, "Y–Co": 2.88}, "neighbours": {"Y1": "2 Co at 2.88 Å and 2 Se at 2.89 and 2.94 Å", "Y2 and Y3": "6 Se at 2.80 to 2.90 Å [YSe₆ octahedron, angles 86 to 94°]", "Y4": "3 Se (1 at 2.88 and 2 at 2.93 Å), 2 Co at 3.03 Å and 1 Y at 3.33 Å", "Y5": "2 Co at 2.89 Å, 3 Se (1 at 2.90 and 2 at 2.92 Å) and 3 Y (1 at 3.33 and 2 at 3.65 Å)", "Y6": "5 Se (2 at 2.85, 2 at 2.91 and 1 at 3.28 Å), 1 Co at 3.00 Å and 4 Y (2 at 3.65 and 2 at 3.75 Å)", "Y7": "5 Se (4 at 2.85 and 1 at 3.01 Å) [YSe₅ square pyramid]", "Co": "7 Y at 2.88 to 3.03 Å", "Se1, Se2 and Se4": "6 Y at 2.80 to 2.94 Å", "Se3": "6 Y (3 at 2.84, 2 at 2.85 and 1 at 2.88 Å)", "Se5": "6 Y at 2.85 to 3.28 Å"}, "shortest_distances_of_other_pairs_Å": {"Co–Co": 3.94}, "lowest_mixture_of_other_formulas": [{"formula": "Y6CoSe5", "space_group": "C2/m", "share_of_atoms": 0.923, "formation_energy_eV_per_atom": -1.747, "structure_is_from": "Alexandria"}, {"formula": "Y", "share_of_atoms": 0.077}], "energy_above_that_mixture_meV_per_atom": 49}, "notes_on_the_results": {"notes": ["Through its 2 to 6 Se, each Y shares edges with 0 to 12 Y, and corners with 6 to 10 Y (Y–Se–Y 78 to 179°). That count leaves out Co.", "The magnetic order is undecided, since the lowest states are too close to rank with confidence."]}, "run_times": {"relaxation_and_ground_state": ["The learned potential PET-OMat, first guess at the structure, which DFT may not use (26 atoms): 10 s on 4 vCPUs (AMD EPYC).", "r²SCAN single point (26 atoms, 20 k-points, spin-polarised): 78 s on 4 vCPUs (Intel Xeon).", "r²SCAN single point, 18 runs: from 11 s (26 atoms, 54 k-points, light settings) to 29 min (104 atoms, 48 k-points, spin-polarised, light settings) on 16 vCPUs, summing to 75 min.", "r²SCAN relaxation (26 atoms, 80 k-points, spin-polarised, 6 steps): 6.9 min on 16 vCPUs (Intel Xeon).", "r²SCAN single point with band energies (26 atoms, 150 k-points, bands at 114 k-points, spin-polarised): 6.9 min on 16 vCPUs (Intel Xeon).", "Together these used 24 vCPU-hours."]}}